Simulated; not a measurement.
{"formula": "Na2SiTeO6", "space_group": "R3", "property": "effective masses", "method": {"name": "r²SCAN without spin–orbit coupling or phonons, as the bare bands' conductivity masses, averaged over each edge's carriers at 300 K", "program": "The DFT code and BoltzTraP2 26.3.1", "known_error": "We have no test on bands as narrow as its holes', whose masses depend strongly on the functional, and whose real carriers often hop as small polarons, while in our tests the electrons' masses of 12 semiconductors were 8% off HSE06's."}, "notes": ["A carrier's mass is the harmonic mean over directions.", "The distance to the next band is the least at one k-point, among the states within 0.1 eV of the edge.", "Coordinates of k are in the reciprocal axes of the conventional cell.", "The remaining notes are on the crystal's structure and ground state.", "The gap in r²SCAN is typically 20 to 30% too narrow, by our tests."], "values": {"electron_mass_mₑ": 0.57, "electron_masses_by_direction_mₑ": {"in the ab plane": 0.46, "along c": 1.0}, "electron_density_of_states_mass_mₑ": 0.58, "effective_density_of_conduction_states_at_300_K_per_cm3": 1.1e+19, "conduction_bottom_at": "Γ", "distance_to_the_next_conduction_band_eV": 4.02, "hole_mass_mₑ": 14, "hole_masses_by_direction_mₑ": {"in the ab plane": 11, "along c": 40}, "hole_density_of_states_mass_mₑ": 32, "effective_density_of_valence_states_at_300_K_per_cm3": 4.5e+21, "valence_top_at": "near k = (0.45, −0.31, 0.4)", "distance_to_the_next_valence_band_eV": 0.01}, "structure": {"cell": {"a": 4.982, "c": 15.865}, "sites": [["Na", "3a", 0, 0, 0], ["Na", "3a", 0, 0, 0.2841], ["Si", "3a", 0, 0, 0.479], ["Te", "3a", 0, 0, 0.8045], ["O", "9b", 0.0123, 0.6178, 0.2079], ["O", "9b", 0.0243, 0.3948, 0.0757]], "relaxed_in": "r²SCAN", "starting_structure": "a calculated one, made by putting other elements into a structure from the Materials Project or the Crystallography Open Database and relaxing it with the learned potential PET-OMat"}, "ground_state": {"method": "r²SCAN", "program": "dft", "energy_above_hull_meV_per_atom": 24, "magnetic_order": "none"}, "run_times": {"this_property": ["r²SCAN single point with band energies, 3 runs (10 atoms, 98 k-points): from 7 s (bands at 1 k-point) to 24 s (bands at 159 k-points) on 4 vCPUs (Intel Xeon), summing to 42 s.", "r²SCAN single point with band energies, 3 runs (10 atoms, 98 k-points): from 6 s to 14 s (both of those: bands at 320 k-points) on 16 vCPUs (Intel Xeon), summing to 29 s.", "BoltzTraP2, band interpolation and Boltzmann transport (10 atoms, 5 bands, 543 irreducible k-points): 9 s on 4 vCPUs (AMD EPYC).", "Together these used 11 vCPU-minutes."]}}